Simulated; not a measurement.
{"title": "The resistivity that dilute Li adds to W", "method": "Plane-wave PAW DFT in our DFT code, at 570 eV with a Fermi–Dirac smearing of 0.1 eV. In a small cell of 64 sites, r²SCAN relaxed each defect from one or more shaken starts with no symmetry, and the lowest end was searched for lower electronic and magnetic states in each functional but LAK, which is run without spin, and only where r²SCAN finds no moment. A moment that gains under 0.01 eV is dropped. That form, and up to two within 0.2 eV of it, were then relaxed with their symmetry held in a large cell of 216 sites at the crystal's own lattice, which chose between them. The resistivity is that of a lone defect in the infinite metal, to all orders in the large cell's self-consistent potential (on 4×4×4 k-points), and is averaged over its equivalent sites and orientations. One at.% is one defect for each 100 of the crystal's atoms. PBEsol, RPBE and LAK take the same structure, scaled to their own volume of the crystal. It's the cold, dilute limit, with no phonons, clusters or Kondo effect, and with no spin–orbit coupling unless that is named.", "our tests": "In our r²SCAN tests on about ten symmetric defects in six good metals, a denser mesh or a smearing of 0.04 eV changed the resistivity by at most 2%, and a cell of half the size by at most 4% (or 5% for one very weak scatterer). On 28 impurities' places, about twice as many fresh starts of the same kinds found nothing lower by more than about 0.01 eV, but other kinds of start often did. The functionals' spread is no bound on the error. Where H, B, C, N, O, F, P, S, Cl or Ar stands for a host atom, it was also searched from farther off that site. That found a lower form or pair at about one site in five, as their records say. Other guests had that search only in a few roomy hosts. About 600 of the searched sites also had a wider search in VASP, which led to a still lower form or pair at about 4% of them, so some of the rest probably have one too.", "lab check": "This method passed its lab check on elemental metals. The main method differed from the measured residual resistivities of 67 solutes and vacancies, in 12 elemental metals, by 30% on average, where our limit for passing is 35%. The 6 vacancies were off by a factor of 1.6 on average (5 too high), and the 12 solutes in cobalt by a factor of 1.6 on average (11 too low). The worst was a magnetic solute, too low by a factor of 4.9 in r²SCAN, but within a quarter in three other functionals. The main method differed from 6 less certain values, among them Ru's only two, by a factor of 2.3 on average. We found no measurement for Rh, Ir or a compound.", "host": {"formula": "W", "structure": "bcc", "space group": "Im-3m (229)", "a, b and c in r²SCAN, Å": [3.169, 3.169, 3.169]}, "defects": [{"defect": "Li on the W site", "the added resistivity in the dilute limit, in µΩ·cm per at.%, as a mean over directions": {"r²SCAN": 7.9, "PBEsol": 6.03, "RPBE": 7.21, "LAK": 15.6}, "the methods' range, as % of their mean": 104, "that resistivity from the small cell, in r²SCAN": {"relaxed": 8.08, "with the host's atoms left on their sites": 7.91, "relaxed, with spin–orbit coupling": 11.8}, "the relaxed defect, in r²SCAN": {"nearest atoms' distances from it, Å (and those of their sites in the perfect crystal)": ["8 W at 2.76 (2.74)", "6 W at 3.13 (3.17)"], "largest move of a host atom, Å": 0.04, "swelling of the crystal at a fixed number of sites, Å³, from the stress": -3.0, "Bader charge, e": 0.83}, "search": {"starts": 1}, "doubts": ["Some of these results are doubtful; see the notes after them."], "notes_on_the_results": {"doubts": ["Spin–orbit coupling, which these values lack, raises the small cell's by 46%."]}}], "series": ["The resistivity of Li in place of an atom in conductors for wiring", "The resistivity of foreign atoms on the W site of W"], "structures, in r²SCAN": {"crystal": {"primitive vectors, Å": [[-1.5845, 1.5845, 1.5845], [1.5845, -1.5845, 1.5845], [1.5845, 1.5845, -1.5845]], "atoms, Å": ["W 0 0 0"], "supercell, in primitive vectors": [[6, 0, 0], [0, 6, 0], [0, 0, 6]]}, "Li on the W site": {"place in the crystal, Å": [0.0, 0.0, 0.0], "nearest atoms, from there": ["Li 0 0 0", "W 1.591 1.591 -1.591", "W -1.591 -1.591 1.591", "W 1.591 -1.591 1.591", "W -1.591 1.591 -1.591", "W -1.591 1.591 1.591", "W 1.591 1.591 1.591", "W 1.591 -1.591 -1.591", "W -1.591 -1.591 -1.591", "W 3.13 0 0", "W -3.13 0 0", "W 0 3.13 0", "W 0 0 3.13", "W 0 -3.13 0", "W 0 0 -3.13", "W 0 -3.167 3.167", "W 0 3.167 -3.167", "W -3.167 0 3.167", "W 3.167 3.167 0", "W 3.167 0 3.167", "W -3.167 3.167 0", "W 0 3.167 3.167", "W 0 -3.167 -3.167", "W 3.167 0 -3.167", "W 3.167 -3.167 0", "W -3.167 0 -3.167", "W -3.167 -3.167 0"]}}, "run_times": ["r²SCAN relaxation of the perfect crystal in our DFT code (1 atoms): 5 s on 8 vCPUs (AMD EPYC).", "r²SCAN relaxations from several starts, without symmetry, in our DFT code (64 atoms): 1,059 s on 16 vCPUs (Intel Xeon 6975P-C).", "r²SCAN search for lower electronic states in our DFT code (64 atoms): 1,279 s on 16 vCPUs (Intel Xeon 6975P-C).", "PBEsol stresses of the perfect crystal, for its volume, in our DFT code (1 atoms): 7 s on 8 vCPUs (AMD EPYC).", "PBEsol search for lower electronic states in our DFT code (64 atoms): 274 s on 16 vCPUs (Intel Xeon).", "RPBE stresses of the perfect crystal, for its volume, in our DFT code (1 atoms): 7 s on 8 vCPUs (AMD EPYC).", "RPBE search for lower electronic states in our DFT code (64 atoms): 120 s on 16 vCPUs (AMD EPYC 9R45).", "r²SCAN relaxation in our DFT code (216 atoms): 332 s on 16 vCPUs (AMD EPYC 9755).", "r²SCAN residual resistivity in our DFT code, 3 runs (64 to 216 atoms): 63 to 675 s each on 16 vCPUs (Intel Xeon 6975P-C, Intel Xeon Platinum 8175M).", "PBEsol residual resistivity in our DFT code (216 atoms): 532 s on 16 vCPUs (Intel Xeon 6975P-C).", "RPBE residual resistivity in our DFT code (216 atoms): 844 s on 16 vCPUs (Intel Xeon Platinum 8375C).", "LAK stresses of the perfect crystal, for its volume, in our DFT code (1 atoms): 7 s on 8 vCPUs (AMD EPYC).", "LAK residual resistivity in our DFT code (216 atoms): 931 s on 16 vCPUs (AMD EPYC 9755).", "r²SCAN+SOC residual resistivity in our DFT code (64 atoms): 426 s on 16 vCPUs (Intel Xeon).", "r²SCAN single point on the perfect supercell in our DFT code, 2 runs (64 to 216 atoms): 17 to 57 s each on 16 vCPUs (AMD EPYC).", "PBEsol single point on the perfect supercell in our DFT code (216 atoms): 54 s on 16 vCPUs (AMD EPYC).", "RPBE single point on the perfect supercell in our DFT code (216 atoms): 72 s on 16 vCPUs (AMD EPYC).", "r²SCAN stresses of the perfect crystal, for its volume, in our DFT code (1 atoms): 6 s on 8 vCPUs (AMD EPYC)."]}